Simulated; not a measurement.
{"formula": "Ca2NiN2", "space_group": "I4/mmm", "property": "surface energy and band edges", "of": {"face": "(1 0 1)", "termination": "Ca, with N at 0.69 Å beneath it as cut"}, "method": {"name": "r²SCAN on a slab, with HSE06 for the band edges that are marked so", "program": "dft", "known_error": "Magnets with a gap are untested, and on ten faces of other crystals ionisation energies were on average 0.8 eV too low in r²SCAN and 0.4 eV off in HSE06, and up to 1.7 and 1.1 too low."}, "notes": ["The slab was started in the crystal's magnetic order, and no other was tried at the face.", "The moments are sizes, for each element's outermost atoms, however deep those lie. Each is within a sphere whose radius is about 0.4 of its atom's shortest bond, so a change in that bond at the face changes the value by that alone.", "The cut breaks 17.9 Ca–N (2.52 Å) bonds per nm², for the two new faces together.", "The slab's atoms weren't shaken in DFT, so any distortion that orders the orbitals at the face may have been missed. In our tests with a U on six faces whose ions have a choice of orbitals, shaking lowered two surface energies, by 12 and 23%.", "The slab is bare and stoichiometric. A learned potential (PET-OMat) chose its cut and starting positions, from which r²SCAN relaxed it, with its middle held. A reconstruction may have been missed.", "The remaining notes are on the crystal's structure and ground state.", "r²SCAN can choose the wrong magnetic order, or give one to a crystal that really has none."], "caution": "The crystal's structure or ground state is in some doubt; see the notes after the results.", "values": {"surface_energy_J_per_m2": 1.34, "ionisation_energy_eV": 2.39, "electron_affinity_eV": 1.46, "ionisation_energy_hse06_eV": 2.98, "electron_affinity_hse06_eV": 0.57, "gap_at_face_eV": 0.93, "tensile_surface_stress_averaged_over_directions_N_per_m": 0.0, "outer_atoms_move_out_from_slab_middle_A": {"Ca": -0.23}, "moment_within_spheres_of_topmost_atoms_μB": {"Ni": 1.06}, "their_moment_within_spheres_in_the_crystal_μB": {"Ni": 1.09}}, "structure": {"cell": {"a": 3.558, "c": 12.069}, "sites": [["Ca", "4e", 0, 0, 0.3476], ["Ni", "2a", 0, 0, 0], ["N", "4e", 0, 0, 0.1444]], "relaxed_in": "r²SCAN", "starting_structure": "a measured one from the Crystallography Open Database", "slab": {"atoms": 60, "thickness_A": 20.5, "surface_cell": {"a": 6.54, "b": 7.12, "gamma": 74.2}}}, "ground_state": {"method": "r²SCAN", "program": "dft", "energy_above_hull_meV_per_atom": 0, "magnetic_order": "antiferromagnetic"}, "notes_on_the_results": {"notes": ["The remaining notes are on the crystal's structure and ground state.", "Without a U, the gap in r²SCAN of a compound with moments on an open d shell can be several times too narrow."]}, "run_times": {"this_property": ["The learned potential PET-OMat, first guess at the structure, which DFT may not use (10 atoms): 8 s on 4 vCPUs (AMD EPYC).", "The learned potential PET-OMat, screening and relaxations of candidate slabs, 3 runs (at most 96 atoms): from 36 s (1 face) to 2.6 min (13 faces) on 16 vCPUs (Intel Xeon), summing to 4.8 min.", "r²SCAN relaxation in a fixed cell, 6 runs (spin-polarised, cell with vacuum): from 15 s (20 atoms, 25 k-points, 4 steps) to 1.9 min (60 atoms, 16 k-points, 4 steps) on 16 vCPUs (AMD EPYC), summing to 4.8 min.", "r²SCAN single point, 8 runs (spin-polarised, cell with vacuum): from 16 s (20 atoms, 36 k-points) to 76 s (60 atoms, 20 k-points) on 16 vCPUs (AMD EPYC), summing to 5.1 min.", "r²SCAN single point, 4 runs (spin-polarised): from 18 s (10 atoms, 252 k-points) to 31 s (10 atoms, 200 k-points) on 4 vCPUs, summing to 97 s.", "r²SCAN single point with band energies, 3 runs (spin-polarised, cell with vacuum): from 42 s (30 atoms, 36 k-points, bands at 28 k-points) to 2.1 min (60 atoms, 20 k-points, bands at 20 k-points) on 16 vCPUs (AMD EPYC), summing to 4.5 min.", "r²SCAN single point with band energies, 2 runs (10 atoms, bands at 1 k-point, spin-polarised): 9 s (48 k-points) and 19 s (162 k-points) on 4 vCPUs (AMD EPYC).", "HSE06 single point with band energies (10 atoms, 48 k-points, bands at 6 k-points, spin-polarised): 26 s on 16 vCPUs (AMD EPYC).", "HSE06 single point, 3 runs (spin-polarised, cell with vacuum): from 14 min (20 atoms, 16 k-points) to 53 min (40 atoms, 9 k-points) on 16 vCPUs (AMD EPYC), summing to 1.8 h.", "Together these used 34 vCPU-hours.", "These runs were for 3 cuts of its faces together."]}}